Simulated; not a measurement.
{"formula": "Sc3Pd2Ag3", "space_group": "P-62m", "property": "electric field gradients and quadrupole couplings", "method": {"name": "r²SCAN", "program": "our DFT code", "known_error": "In our tests on 74 crystals, 83 quadrupole couplings of various elements lay typically 10% from the measured ones, and within 25% four times in five, though small ones can be far off."}, "notes": ["The gradients are for atoms at rest. Vzz is the tensor's principal value of largest size. A coupling is the size of eQVzz/h, for the isotope's tabulated quadrupole moment Q (Stone, IAEA, INDC(NDS)-0833, 2021).", "The gradient at Pd is what is left of large parts that cancel. In our repeats of gradients over 0.3 × 10²¹ V/m² that passed our other checks, our DFT code's and VASP's sizes differed by over a quarter at 3 of 36 sites of Pd and 12 of 55 of Pt."], "caution": "Some of these results are doubtful; see the notes after them.", "structure": {"cell": {"a": 7.266, "c": 3.282}, "sites": [["Sc", "3f", 0.4141, 0, 0], ["Pd", "2d", "1/3", "2/3", 0.5], ["Ag", "3g", 0.773, 0, 0.5]], "relaxed_in": "r²SCAN", "starting_structure": "a calculated one from the Alexandria database"}, "values": {"sites": {"Sc": {"Vzz_1e21_V_per_m2": 2.43, "asymmetry": 0.28, "Vzz_axis": "at right angles to c", "isotope": "45Sc", "quadrupole_coupling_size_MHz": 12.9, "highest_NQR_line_MHz": 2.74}, "Pd": {"Vzz_1e21_V_per_m2": 9.83, "asymmetry": 0.0, "isotope": "105Pd", "quadrupole_coupling_size_MHz": 157, "highest_NQR_line_MHz": 47.0}, "Ag": {"Vzz_1e21_V_per_m2": 9.78, "asymmetry": 0.1}}}, "ground_state": {"method": "r²SCAN", "program": "our DFT code", "energy_above_hull_meV_per_atom": 29, "magnetic_order": "none"}, "notes_on_the_results": {"notes": ["At Pd and Ag, a coarser mesh of k-points may change the gradient by up to a quarter, or by 0.04 × 10²¹ V/m² where it is small."]}, "run_times": {"this_property": ["Our DFT code, r²SCAN single point with electric field gradients (8 atoms, 3,600 k-points): 18 s on 16 vCPUs (AMD EPYC).", "Our DFT code, r²SCAN single point with electric field gradients (8 atoms, 1,539 k-points): 33 s on 4 vCPUs (AMD EPYC).", "Together these used 7.0 vCPU-minutes."]}}